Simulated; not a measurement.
{"formula": "ErAgP2Se6", "space_group": "P-31c", "property": "one free layer's structure and bands, and the energy to peel it off the crystal", "method": {"name": "r²SCAN+rVV10, with HSE06 for the gap that is marked so", "program": "our DFT code", "known_error": "In our tests its exfoliation energies lay within the wide scatter of measurements for three crystals and 35% under the one measurement for a fourth, the gaps of 11 monolayers were on average a fifth narrower than tunnelling spectra give on a substrate (which itself narrows them), and the ionisation energies of three dichalcogenides were within 0.15 eV of the usual values on a substrate, so that with the narrow gaps their affinities came out 0.4 to 0.6 eV too large, while wide-gap BN's ionisation energy was 1.5 eV too small. Those tests were all without HSE06."}, "notes": ["The band edges leave out the 4f levels of Er, which may really lie in the gap and set the ionisation energy or the affinity.", "The layer's values leave out spin–orbit coupling.", "The shortest contact between the crystal's layers is Se–Se.", "The layer was relaxed with about 14 Å of vacuum between its images, keeping its symmetry, and wasn't tested for distortions or unstable vibrations. Its cell is converged to about 0.3% by its stress, with any steps made between relaxations in fixed cells.", "The space group and the ground state are the bulk crystal's, as are the sizes of the errors in the later notes, though their warnings about the method hold for the layer too.", "The remaining notes are on the crystal's structure and ground state.", "Er is calculated as trivalent, with its 4f electrons held in the core, so their moment and levels are left out. Its PAW file is pslibrary's, regenerated with an added f projector that was set by agreement with VASP.", "r²SCAN+rVV10 puts Cu's and Ag's filled d levels too high, so such a compound's gap is typically 0.6 to 1.1 eV too narrow, and can close."], "caution": "Some of these results are doubtful; see the notes after them.", "structure": {"free_layer": {"layer_group_in_its_standard_setting": "p312", "cell": {"a": 6.567, "b": 6.567, "gamma": 120.0}, "columns": ["element", "x", "y", "height_Å"], "atoms": [["Ag", 0.6667, 0.3333, 0.0], ["Er", 0.0, 0.0, 0.0], ["P", 0.3333, 0.6667, -1.128], ["P", 0.3333, 0.6667, 1.128], ["Se", 0.02, 0.6755, -1.784], ["Se", 0.3245, 0.3444, -1.784], ["Se", 0.6556, 0.98, -1.784], ["Se", 0.02, 0.3444, 1.784], ["Se", 0.3245, 0.98, 1.784], ["Se", 0.6556, 0.6755, 1.784]], "relaxed_in": "r²SCAN+rVV10"}, "bulk_crystal": {"cell": {"a": 6.567, "c": 13.478}, "sites": [["Ag", "2c", "1/3", "2/3", 0.25], ["Er", "2a", 0, 0, 0.25], ["P", "4f", "1/3", "2/3", 0.6663], ["Se", "12i", 0.0199, 0.3438, 0.6175]], "relaxed_in": "r²SCAN+rVV10", "starting_structure": "a calculated one from the Materials Project"}}, "values": {"exfoliation_energy_meV_per_Å2": 16.5, "exfoliation_energy_meV_per_atom": 62, "layer_band_gap_eV": 2.04, "layer_gap_is_direct": null, "layer_least_direct_gap_eV": 2.07, "layer_least_direct_gap_at": "K", "layer_band_gap_hse06_eV": 2.63, "layer_ionisation_energy_eV": 6.0, "layer_electron_affinity_eV": 3.96, "layer_magnetic_order_without_4f_moments": "none", "layer_thickness_between_outermost_nuclei_Å": 3.57, "layer_strain_when_freed_percent": 0.0, "layer_spacing_in_the_crystal_Å": 6.74, "shortest_contact_between_layers_Å": 3.85}, "ground_state": {"method": "r²SCAN+rVV10", "program": "our DFT code", "energy_above_hull_meV_per_atom": 0, "magnetic_order_without_4f_moments": "none"}, "notes_on_the_results": {"notes": ["The layer's gap comes out indirect, with its valence top at a point 0.7 of the way from Γ to K and its conduction bottom at K, but by under 0.1 eV, too little for the method to settle.", "In HSE06, by our DFT code, at the same positions and without spin–orbit coupling, the layer's gap is 2.63 eV, direct or nearly so. The crystal's gap in HSE06 is 2.47 eV."]}, "run_times": {"this_property": ["Our DFT code, r²SCAN+rVV10 single point, 8 runs: from 14 s (10 atoms, 16 k-points, cell with vacuum) to 53 s (20 atoms, 32 k-points) on 4 vCPUs (AMD EPYC), summing to 4.3 min.", "Our DFT code, r²SCAN+rVV10 single point, 3 runs (20 atoms, 32 k-points): 12 to 14 s each on 16 vCPUs (AMD EPYC), summing to 39 s.", "Our DFT code, r²SCAN+rVV10 relaxation in a fixed cell, 2 runs (10 atoms, 16 k-points, cell with vacuum): 21 s (4 steps) and 24 s (5 steps) on 4 vCPUs (AMD EPYC).", "Our DFT code, r²SCAN+rVV10 single point with band energies (10 atoms, 16 k-points, bands at 18 k-points, cell with vacuum): 29 s on 4 vCPUs (AMD EPYC).", "Our DFT code, r²SCAN+rVV10 single point with band energies (10 atoms, 16 k-points, bands at 36 k-points, cell with vacuum): 15 s on 16 vCPUs (AMD EPYC).", "Our DFT code, HSE06 single point with band energies (10 atoms, 32 k-points, bands at 3 k-points, cell with vacuum): 2.8 min on 32 vCPUs (AMD EPYC).", "Our DFT code, HSE06 single point with band energies (20 atoms, 32 k-points, bands at 4 k-points): 5.0 min on 16 vCPUs (AMD EPYC).", "Together these used 3.4 vCPU-hours."]}}